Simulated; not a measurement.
{"material": "ZnO with Be on 16.7% of the cation sites, stress-free", "series": ["ZnO with 8 X on cation sites, in a cell of 48 formula units, stress-free: the element X changes", "ZnO with n Be on cation sites, in a cell of 48 formula units, stress-free: the number n changes"], "method": "Plane-wave PAW DFT in our DFT code, with static nuclei, in a neutral periodic cell of 48 formula units, Zn40Be8O48. Structures were searched with the learned potential PET-MAD, which also proposed the steps, and relaxed on r²SCAN+rVV10's forces at the k-point (¼, ¼, ¼). Values in r²SCAN, PBEsol and LDA are each relaxed again in that functional, on its own lattice, and HSE06's are single points on the r²SCAN+rVV10 structures. Energies, gaps and charges are taken on four k-points that include Γ, after a search for lower electronic states, which also tries spin in the main method, and in the others if the gap is narrow. A gap is between the last filled and the first empty level there, a defect's included. The smooth cutoff is centred at 570 eV, or 510 eV in HSE06. The cell's size and c/a are free, and it keeps its hexagonal or cubic shape. The cations are in one fixed quasi-random arrangement. Coordinations are Hoppe's effective ones, with their weighted bond lengths. The layered structure is the wurtzite's own cell, relaxed with each column's mean buckling held at zero, so it needn't be a minimum. Rock salt and zinc blende have a quasi-random arrangement of their own. Two cells' levels are lined up by the mean electrostatic potential at their O atoms. There is no vibrational, surface or interface energy.", "known_errors": ["The checks against measurements give mean differences, for r²SCAN+rVV10 unless another method is named. Our marks were set beforehand. A value's is in brackets, and changes between compositions or stresses have to be within 50% of their size, with 80% going the right way.", "The lattice constant a, against AlScN and GaScN films: 0.8% off on 13 values (mark 1%); the changes are 31% off; 9 of 9 go the right way. This met our marks.", "The ratio c/a, against AlScN, AlBN, GaScN and ZnMgO films: 0.9% off on 20 values (mark 1.5%); the changes are 33% off; 12 of 12 go the right way. This met our marks.", "The HSE06 gap, against AlScN, AlBN, AlYN and ZnMgO films: 12% off on 13 values (mark 10%); the changes are 39% off; 7 of 8 go the right way. This missed our marks.", "The dopant's share past which rock salt is lower than wurtzite, against where it first appears in films: 33% off on 4 values (mark 25%). This missed our marks. It's 49% against 35 to 40% in AlScN, 37% against 58% in ZnMgO, and 19% against 30% in AlCrN.", "Other dopants weren't checked, nor the effects of vacancies or strain.", "VASP's r²SCAN+rVV10 differs by 1% on 7 energies (of 339 meV per formula unit on average).", "In undoped crystals, on 33 energies (of 350 meV per formula unit on average), the differences from the RPA are 3% for r²SCAN+rVV10, 5% for r²SCAN, 9% for PBEsol, 6% for LDA and 4% for HSE06.", "A doped cell's stress-free phases are searched twice, the second time harder. So a lower form may remain.", "Another quasi-random arrangement of the dopants changed 36 energies between phases by 5% on average, and 27 meV per formula unit at most."], "energy_over_the_wurtzite_phase_meV_per_formula_unit": {"layered hexagonal (held flat)": {"r²SCAN+rVV10": 170.4, "r²SCAN": 173.0, "PBEsol": 175.1, "LDA": 185.4, "HSE06": 177.3, "methods_agree_on_the_sign": "yes"}, "rock salt": {"r²SCAN+rVV10": 264.2, "r²SCAN": 295.4, "PBEsol": 305.4, "LDA": 312.3, "HSE06": 327.0, "methods_agree_on_the_sign": "yes"}, "zinc blende": {"r²SCAN+rVV10": 12.9, "r²SCAN": 13.7, "PBEsol": 9.9, "LDA": 8.7, "HSE06": 18.8, "methods_agree_on_the_sign": "yes"}}, "lowest_of_these": {"r²SCAN+rVV10": "wurtzite", "r²SCAN": "wurtzite", "PBEsol": "wurtzite", "LDA": "wurtzite", "HSE06": "wurtzite"}, "changes": {"from": "ZnO, stress-free", "the layered hexagonal (held flat) phase's energy over the wurtzite phase's, in meV per formula unit": {"r²SCAN+rVV10": 62.8, "r²SCAN": 54.2, "PBEsol": 53.4, "LDA": 61.0, "HSE06": 46.1, "methods_agree_on_the_sign": "yes"}, "the rock salt phase's energy over the wurtzite phase's, in meV per formula unit": {"r²SCAN+rVV10": 112.5, "r²SCAN": 89.5, "PBEsol": 81.2, "LDA": 95.6, "HSE06": 63.6, "methods_agree_on_the_sign": "yes"}, "the zinc blende phase's energy over the wurtzite phase's, in meV per formula unit": {"r²SCAN+rVV10": -4.5, "r²SCAN": -4.3, "PBEsol": -4.1, "LDA": -4.5, "HSE06": -4.1, "methods_agree_on_the_sign": "yes"}, "the wurtzite phase's gap, in eV": {"r²SCAN+rVV10": 0.56, "r²SCAN": 0.55, "PBEsol": 0.54, "LDA": 0.56, "HSE06": 0.53, "methods_agree_on_the_sign": "yes"}, "the wurtzite phase's last filled and first empty levels, in eV": {"HSE06": [-0.14, 0.4]}}, "phases": {"wurtzite": {"search": "PET-MAD relaxed 51 starts, of which 51 kept this phase, and r²SCAN+rVV10 refined 2.", "r²SCAN+rVV10": {"a_A": 3.132, "c_A": 5.051, "c_over_a": 1.613, "mean_u": 0.3794, "least_and_most_buckling_of_a_column_A": [0.54, 0.84], "volume_per_cation_site_A3": 21.46, "by_element": {"Zn": {"coordination": 4.0, "bond_A": 1.962, "bader_charge_e": 1.28}, "Be": {"coordination": 3.9, "bond_A": 1.685, "bader_charge_e": 1.76}, "O": {"coordination": 3.6, "bond_A": 1.879, "bader_charge_e": -1.36}}}, "r²SCAN": {"a_A": 3.141, "c_A": 5.066}, "PBEsol": {"a_A": 3.135, "c_A": 5.067}, "LDA": {"a_A": 3.097, "c_A": 5.011}, "gap_eV": {"r²SCAN+rVV10": 1.77, "r²SCAN": 1.81, "PBEsol": 1.26, "LDA": 1.37, "HSE06": 3.1}}, "layered hexagonal (held flat)": {"r²SCAN+rVV10": {"a_A": 3.265, "c_A": 4.602, "c_over_a": 1.41, "mean_u": 0.5, "least_and_most_buckling_of_a_column_A": [0.0, 0.0], "volume_per_cation_site_A3": 21.24, "by_element": {"Zn": {"coordination": 4.0, "bond_A": 1.984, "bader_charge_e": 1.31}, "Be": {"coordination": 3.0, "bond_A": 1.618, "bader_charge_e": 1.77}, "O": {"coordination": 3.1, "bond_A": 1.852, "bader_charge_e": -1.38}}}, "r²SCAN": {"a_A": 3.264, "c_A": 4.665}, "PBEsol": {"a_A": 3.264, "c_A": 4.646}, "LDA": {"a_A": 3.232, "c_A": 4.554}, "gap_eV": {"r²SCAN+rVV10": 1.91, "r²SCAN": 1.97, "PBEsol": 1.42, "LDA": 1.55, "HSE06": 3.17}, "last_filled_and_first_empty_levels'_shifts_from_the_wurtzite_phase_eV": {"HSE06": [-0.06, 0.01]}}, "rock salt": {"search": "PET-MAD relaxed 67 starts, of which 67 kept this phase, and r²SCAN+rVV10 refined 9.", "r²SCAN+rVV10": {"a_A": 4.236, "volume_per_cation_site_A3": 19.0, "by_element": {"Zn": {"coordination": 5.6, "bond_A": 2.105, "bader_charge_e": 1.33}, "Be": {"coordination": 3.4, "bond_A": 1.627, "bader_charge_e": 1.76}, "O": {"coordination": 4.0, "bond_A": 1.926, "bader_charge_e": -1.4}}}, "r²SCAN": {"a_A": 4.254}, "PBEsol": {"a_A": 4.252}, "LDA": {"a_A": 4.196}, "gap_eV": {"r²SCAN+rVV10": 1.95, "r²SCAN": 1.94, "PBEsol": 1.28, "LDA": 1.49, "HSE06": 3.15}, "last_filled_and_first_empty_levels'_shifts_from_the_wurtzite_phase_eV": {"HSE06": [0.04, 0.09]}}, "zinc blende": {"search": "PET-MAD relaxed 51 starts, of which 51 kept this phase, and r²SCAN+rVV10 refined 2.", "r²SCAN+rVV10": {"a_A": 4.407, "volume_per_cation_site_A3": 21.4, "by_element": {"Zn": {"coordination": 4.0, "bond_A": 1.961, "bader_charge_e": 1.28}, "Be": {"coordination": 4.0, "bond_A": 1.685, "bader_charge_e": 1.76}, "O": {"coordination": 3.6, "bond_A": 1.88, "bader_charge_e": -1.36}}}, "r²SCAN": {"a_A": 4.42}, "PBEsol": {"a_A": 4.416}, "LDA": {"a_A": 4.362}, "gap_eV": {"r²SCAN+rVV10": 1.66, "r²SCAN": 1.7, "PBEsol": 1.15, "LDA": 1.27, "HSE06": 2.98}, "last_filled_and_first_empty_levels'_shifts_from_the_wurtzite_phase_eV": {"HSE06": [0.01, -0.12]}}}, "r²SCAN+rVV10_structure_of_the_wurtzite_phase": {"cell_A": [[9.396, 0.0, 0.0], [0.0, 10.85, 0.0], [0.0, 0.0, 10.102]], "fractional_positions": {"Zn": "0.9990 0.9950 0.9999; 0.1685 0.2545 0.0001; 0.9952 0.1730 0.2462; 0.1715 0.4276 0.2560; 0.0066 0.9985 0.5004; 0.1744 0.2520 0.4969; 0.9997 0.1663 0.7506; 0.1804 0.4285 0.7409; 0.9941 0.4974 0.0071; 0.1806 0.7431 0.0035; 0.9978 0.6667 0.2472; 0.1733 0.9095 0.2588; 0.0032 0.5007 0.4940; 0.1841 0.7433 0.4990; 0.0054 0.6684 0.7539; 0.1775 0.9064 0.7426; 0.3406 0.9989 0.9978; 0.4996 0.2546 0.9900; 0.3370 0.1634 0.2556; 0.5011 0.4301 0.2532; 0.4912 0.2553 0.5046; 0.3352 0.1665 0.7402; 0.3401 0.5060 0.9917; 0.4986 0.7488 0.0095; 0.5022 0.9048 0.2500; 0.4916 0.7450 0.4931; 0.4962 0.9094 0.7529; 0.8262 0.2466 0.0065; 0.6629 0.1708 0.2408; 0.6546 0.0026 0.4986; 0.8302 0.2542 0.4936; 0.6573 0.1709 0.7561; 0.8253 0.4178 0.7480; 0.6624 0.4981 0.0105; 0.8244 0.7541 0.0068; 0.8241 0.9149 0.2466; 0.6601 0.5001 0.4939; 0.8285 0.7507 0.4983; 0.6555 0.6602 0.7494; 0.8258 0.9181 0.7581", "Be": "0.3357 0.9968 0.5020; 0.4984 0.4251 0.7424; 0.3410 0.6568 0.2552; 0.3394 0.5036 0.4997; 0.3418 0.6613 0.7429; 0.6633 0.9993 0.0033; 0.8314 0.4244 0.2552; 0.6667 0.6599 0.2564", "O": "0.0021 0.9960 0.1955; 0.1709 0.2564 0.1951; 0.0023 0.1691 0.4394; 0.1921 0.4287 0.4527; 0.0022 0.9927 0.6951; 0.1655 0.2555 0.6897; 0.9982 0.1666 0.9453; 0.1667 0.4236 0.9370; 0.9813 0.4907 0.2025; 0.1934 0.7348 0.2006; 0.0044 0.6741 0.4403; 0.1902 0.9210 0.4532; 0.9966 0.5002 0.6872; 0.1924 0.7302 0.6936; 0.9986 0.6711 0.9503; 0.1702 0.9122 0.9376; 0.3367 0.9961 0.1885; 0.4944 0.2626 0.1844; 0.3355 0.1433 0.4498; 0.4762 0.4259 0.4450; 0.3380 0.9995 0.6677; 0.4966 0.2768 0.6979; 0.3320 0.1654 0.9331; 0.5019 0.4204 0.9115; 0.3350 0.5210 0.1857; 0.5012 0.7243 0.2062; 0.3367 0.6415 0.4216; 0.4778 0.9207 0.4443; 0.3550 0.5129 0.6781; 0.4802 0.7398 0.6880; 0.3420 0.6692 0.9093; 0.5215 0.9211 0.9480; 0.6604 0.0012 0.1697; 0.8283 0.2771 0.1999; 0.6579 0.1715 0.4343; 0.8319 0.4220 0.4195; 0.6594 0.0024 0.6899; 0.8286 0.2477 0.6869; 0.6631 0.1454 0.9508; 0.8273 0.4138 0.9397; 0.6845 0.5104 0.2064; 0.8082 0.7386 0.2014; 0.6636 0.6678 0.4198; 0.8293 0.9220 0.4396; 0.6457 0.4901 0.6873; 0.8285 0.7473 0.6928; 0.6637 0.6637 0.9405; 0.8107 0.9274 0.9533"}}, "run_times": ["one phase's search with PET-MAD, and its r²SCAN+rVV10 relaxations in our DFT code, 6 runs (96 atoms): 65 to 843 s each on 8 vCPUs (AMD EPYC, Intel Xeon).", "one route's r²SCAN+rVV10 relaxations and elastic bands in our DFT code, with starts and steps from PET-MAD (96 atoms): 1,180 s on 8 vCPUs (Intel Xeon).", "r²SCAN+rVV10 single points in our DFT code, with a search for lower electronic states and Bader charges (96 atoms): 647 s on 8 vCPUs (Intel Xeon).", "the phases, bands and saddle relaxed again in r²SCAN, in our DFT code, with steps from PET-MAD (96 atoms): 1,489 s on 8 vCPUs (Intel Xeon).", "r²SCAN single points in our DFT code, with a search for lower electronic states (96 atoms): 198 s on 8 vCPUs (Intel Xeon).", "the phases, bands and saddle relaxed again in PBEsol, in our DFT code, with steps from PET-MAD (96 atoms): 491 s on 8 vCPUs (Intel Xeon).", "PBEsol single points in our DFT code, with a search for lower electronic states (96 atoms): 345 s on 8 vCPUs (Intel Xeon).", "the phases, bands and saddle relaxed again in LDA, in our DFT code, with steps from PET-MAD (96 atoms): 454 s on 8 vCPUs (Intel Xeon).", "LDA single points in our DFT code, with a search for lower electronic states (96 atoms): 88 s on 8 vCPUs (AMD EPYC 9755).", "HSE06 single points in our DFT code, with a search for lower electronic states (96 atoms): 1,299 s on 16 vCPUs (Intel Xeon)."]}